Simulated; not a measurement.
{"formula": "La8IrAu2C", "space_group": "P-1", "property": "magnetic ground state among collinear orders", "method": {"name": "r²SCAN", "program": "dft", "known_error": "On metals with no moment on V to Ni or in an f shell in our tests, it told rightly whether a magnet has a net moment or is an antiferromagnet in 4 of 7, gave moments to 7 of 18 that have no magnetic order, and made weak magnets' moments several times too large. Its competing phases and elements may have used any of our builds. Put on one zero, their energies agreed within 0.13 meV per atom in nine of ten, but about one magnetic run in fifty ended in another state."}, "notes": ["The moments are spins alone, and a site's is that within a sphere whose radius is about 0.4 of its atom's shortest bond.", "A label such as La1 counts that element's sites, in the structure's order.", "The values with spin–orbit coupling rest on a further run, with no atom moved and the spins started along c. All the others leave it out.", "The polarisation is averaged over about 0.1 eV.", "r²SCAN can give a metal moments that are too large, or that the real one lacks, and can choose the wrong order."], "caution": "Some of these results are doubtful; see the notes after them.", "values": {"magnetic_order": "ferromagnetic", "kind_of_order_is_decided_in_this_method": true, "net_moment_μB_per_formula_unit": 0.91, "magnetisation_T": 0.029, "site_moments_μB": {"La1": 0.05, "La2": 0.14}, "spin_polarisation_at_fermi_level_percent": 11, "with_spin_orbit": {"net_spin_moment_μB_per_formula_unit": 0.96}, "without_it_on_the_same_k_points": {"net_spin_moment_μB_per_formula_unit": 0.91}, "list_of_orders": [{"order": "parallel spins", "energy_meV_per_magnetic_atom": 0}, {"order": "no moments", "energy_meV_per_magnetic_atom": 27}]}, "structure": {"cell": {"a": 6.749, "b": 7.223, "c": 7.804, "alpha": 95.9, "beta": 103.17, "gamma": 92.54}, "sites": [["La", "2i", 0.1647, 0.6977, 0.4222], ["La", "2i", 0.2239, 0.6292, 0.9649], ["La", "2i", 0.2388, 0.1849, 0.3143], ["La", "2i", 0.2709, 0.0887, 0.7856], ["Ir", "1a", 0, 0, 0], ["Au", "2i", 0.4394, 0.4624, 0.6867], ["C", "1b", 0, 0, 0.5]], "relaxed_in": "r²SCAN", "starting_structure": "a calculated one from the Alexandria database"}, "ground_state": {"method": "r²SCAN", "program": "dft", "energy_above_hull_meV_per_atom": 75}, "notes_on_the_results": {"notes": ["By their coarse meshes of k-points, the list's energies can be several meV off.", "This is the lowest state found from 11 collinear starts. The list's distances and energies, per magnetic atom, are from rougher runs with fewer k-points, on the structure relaxed from parallel spins. With the two compared states relaxed and with the full k-points, the best other state lies 7.2 meV per magnetic atom higher. The atoms that count as magnetic here are 1/4 of the La."]}}